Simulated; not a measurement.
{"formula": "Rb2UPuSe6", "space_group": "Fm-3m", "property": "plasma frequency and Fermi velocity", "method": {"name": "r²SCAN+rVV10", "program": "The DFT code and BoltzTraP2 26.3.1", "known_error": "In our tests on 28 metals, its plasma frequencies missed the measured ones by 13% in the median and were mostly too high, most of all in the magnets Fe and FeSn, at 1.7 and 2.6 times the measured."}, "notes": ["BoltzTraP2 interpolated the bands from 189 irreducible k-points. The sums over the Fermi surface are at 300 K, without spin–orbit coupling, averaged over magnetic domains. The plasma frequency is Drude's, unscreened. All electrons are taken to have one mean free path λ, which isn't calculated. Correlations that make electrons heavier are left out.", "In reality an actinide's 5f bands are much changed by spin–orbit coupling and by correlation, which are left out, so these figures are only a rough guide wherever those bands reach the Fermi level.", "These are the figures of the magnetic order that is given, and can change much with that order.", "The remaining notes are on the crystal's structure and ground state.", "A partly filled 5f shell has several states in r²SCAN, and a calculation can end in one that is up to 0.1 eV per atom above the lowest, with another gap and another ranking of the magnetic orders.", "The ground state's moments on uranium and plutonium are the spins alone, without the orbital moments that spin–orbit coupling brings. The real moments on uranium and plutonium, and their order, may be quite different, or they may vanish.", "r²SCAN puts the filled 5f levels of uranium and plutonium too high and the empty ones too low, which can close a gap, and then makes its magnetic order unreliable.", "r²SCAN+rVV10 can give a metal moments that are too large, or that the real one lacks, and can choose the wrong order."], "caution": "The crystal's structure or ground state is in some doubt; see the notes after the results.", "structure": {"cell": {"a": 10.86}, "sites": [["Rb", "8c", 0.25, 0.25, 0.25], ["U", "4a", 0, 0, 0], ["Pu", "4b", 0.5, 0.5, 0.5], ["Se", "24e", 0.245, 0, 0]], "relaxed_in": "r²SCAN+rVV10", "starting_structure": "a calculated one from the Alexandria database"}, "values": {"plasma_frequency_eV": 0.66, "rms_fermi_velocity_1e5_m_per_s": 1.35, "resistivity_times_mean_free_path_1e-16_ohm_m2": 207, "spin_polarisation_of_current_percent": 100}, "ground_state": {"method": "r²SCAN+rVV10", "program": "dft", "energy_above_hull_meV_per_atom": 101, "magnetic_order": "ferromagnetic"}, "notes_on_the_results": {"notes": ["The mean plasma frequency is 0.66 eV for the majority spin and 0.03 eV for the minority spin, which add in squares. In these sums the two spins have 0.29 and 0.00 states per eV and atom. With one relaxation time, the current's spin polarisation is 100%, in favour of the majority spin.", "The remaining notes are on the crystal's structure and ground state.", "A distortion to a lower symmetry strains the crystal by up to 0.5% and shifts atoms by up to 0.01 Å, which is averaged out in the structure that is given."]}, "run_times": {"this_property": ["r²SCAN+rVV10 single point with band energies, 5 runs (10 atoms, 7×7×7 k-mesh, spin-polarised): from 98 s (bands at 189 k-points) to 2.5 min (bands at 320 k-points) on 16 vCPUs (Intel Xeon), summing to 10 min.", "BoltzTraP2, band interpolation and Boltzmann transport, 3 runs (10 atoms): from 4 s (12 bands, 32 irreducible k-points) to 4 s (13 bands, 189 irreducible k-points) on 4 vCPUs (Intel Xeon), summing to 12 s.", "Together these used 2.7 vCPU-hours."]}}